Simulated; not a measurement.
{"formula": "Ba4Nb1.75Ta0.25O9", "space_group": "P6_3/m", "property": "random alloy", "of": {"alloy": "Ba4(Nb1-xTax)2O9", "x": 0.125}, "method": {"name": "r²SCAN on a special quasirandom cell of 120 atoms, at 0 K and without the entropy of mixing; the gap is HSE06's without spin–orbit coupling, self-consistent on one k-point, plus what a dense mesh adds in the end members, and with degenerate band edges averaged", "program": "The DFT code, and icet 4.0 for the arrangement"}, "notes": ["In our tests two codes' mixing energies differed by up to 1.3 meV per atom, which here would be 0.09 eV in the interaction parameter.", "The cell holds only 2 Ta atoms, so it is a rough stand-in for a random alloy, above all for the bowing.", "The distances are means over each shared site's 6 nearest atoms.", "The formation energy is relative to bcc Ba, bcc Nb, bcc Ta and O₂ molecules."], "values": {"band_gap_eV": 5.19, "band_gap_with_spin_orbit_eV": 5.18, "gap_type": "direct", "valence_top_at": "M", "conduction_bottom_at": "M", "gaps_to_the_conduction_edge_at_other_points_eV": {"Γ": 5.45}, "bowing_at_this_x_eV": 0.2, "end_members_gaps_in_this_structure_eV": {"Ba4Nb2O9": 5.16, "Ba4Ta2O9": 5.59}, "mixing_energy_meV_per_atom": -0.1, "interaction_parameter_eV_per_shared_site": -0.007, "formation_energy_eV_per_atom": -3.156, "density_g_per_cm3": 5.63, "volume_Å3_per_atom": 17.71, "volume_above_vegards_law_percent": 0.0, "mean_nearest_neighbour_distances_Å": {"Nb–O": 2.03, "Ta–O": 2.02}}, "structure": {"cell": {"a": 6.09, "c": 16.545}, "sites": [["Ba", "2a", 0, 0, 0.25], ["Ba", "2b", 0, 0, 0], ["Ba", "4f", "1/3", "2/3", 0.1349], [{"Nb": 0.875, "Ta": 0.125}, "4f", "1/3", "2/3", 0.6592], ["O", "6h", 0.4733, 0.0435, 0.25], ["O", "12i", 0.11, 0.3555, 0.6087]], "relaxed_in": "r²SCAN", "starting_structure": "one between the relaxed Ba4Nb2O9 and Ba4Ta2O9, both begun in the structure of Ba4Nb2O9, which is a calculated one from the Materials Project"}, "ground_state": {"method": "r²SCAN", "program": "dft", "energy_above_hull_meV_per_atom": 0}, "notes_on_the_results": {"notes": ["The structure is the supercell's average, in Ba4Nb2O9's symmetry, and the atoms lie up to 0.04 Å from its sites. A learned potential took the relaxation's first steps, and DFT finished it."], "on_the_method": {"known_error": "In our tests on 35 oxides of early transition metals to which it gave over 4 eV, HSE06's gap was always wider than the measured one, mostly an edge of absorption, by 1.0 eV on average."}}, "run_times": {"this_property": ["The learned potential PET-MAD, first guess at the structure, which DFT may not use, 2 runs (30 atoms): 9 to 11 s each on 4 vCPUs (AMD EPYC).", "r²SCAN single point, 2 runs (30 atoms): 11 s (32 k-points, spin-polarised) and 11 s (108 k-points) on 16 vCPUs (AMD EPYC).", "r²SCAN relaxation (30 atoms, 32 k-points, 5 steps): 12 s on 16 vCPUs (AMD EPYC).", "r²SCAN single point with band energies, 2 runs (30 atoms, 32 k-points): 17 s (bands at 26 k-points) and 20 s (bands at 50 k-points) on 16 vCPUs (AMD EPYC).", "r²SCAN single point, 2 runs (30 atoms): 10 s (108 k-points) and 11 s (32 k-points, spin-polarised) on 16 vCPUs (AMD EPYC).", "r²SCAN single point, 2 runs (30 atoms, 32 k-points): 25 to 28 s each on 4 vCPUs (AMD EPYC).", "r²SCAN relaxation, 2 runs: 13 s (30 atoms, 32 k-points, 5 steps) and 1.9 min (120 atoms, 2×2×2 k-mesh, 6 steps) on 16 vCPUs (AMD EPYC).", "r²SCAN single point with band energies, 3 runs: from 9 s (30 atoms, 32 k-points, bands at 23 k-points) to 41 s (120 atoms, 1 k-point, bands at 3 k-points) on 16 vCPUs (AMD EPYC), summing to 68 s.", "r²SCAN single point with band energies, 2 runs (30 atoms, 4 k-points, bands at 2 k-points): 12 s each on 4 vCPUs (AMD EPYC).", "The learned potential PET-MAD, relaxations of the shaken end members, with the choice of their supercell (120 atoms): 78 s on 4 vCPUs (AMD EPYC).", "HSE06 single point with band energies, 4 runs (30 atoms, bands at 2 k-points): from 24 s (18 k-points) to 58 s (4 k-points) on 16 vCPUs (AMD EPYC), summing to 2.5 min.", "icet and the learned potential PET-MAD, search for a special quasirandom structure, and its relaxation to start DFT from (120 atoms): 51 s on 4 vCPUs (AMD EPYC).", "r²SCAN+SOC single point with band energies, 2 runs (30 atoms, 4 k-points, bands at 2 k-points): 10 to 12 s each on 16 vCPUs (AMD EPYC).", "HSE06 single point with unfolded bands (120 atoms, 1 k-point, bands at 2 k-points): 41 min on 16 vCPUs (AMD EPYC).", "Together these used 13 vCPU-hours.", "Its runs, timed or not, include those on its pure end members."]}}